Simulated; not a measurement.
{"formula": "FrAm(SO4)2", "space_group": "P-1", "property": "refractive index and optical absorption", "method": {"name": "r²SCAN by independent particles, moved to HSE06's gap, without excitons, local fields, phonons or spin–orbit coupling", "program": "dft", "known_error": "We have no test on magnets, and in our tests on 54 other crystals with direct gaps over 1.2 eV, it missed the refractive index measured below the gap by 3% on average."}, "notes": ["Spin–orbit coupling, which is left out, splits a partly filled f shell, and may change the gap and this spectrum markedly.", "The onsets share the error of HSE06's gap. We have no test on such magnets, and in our tests on four magnetic dioxides of actinides HSE06 missed the measured gap by 0.3 eV on average.", "Coordinates of k are in the reciprocal axes of the conventional cell.", "The remaining notes are on the crystal's structure and ground state.", "Nearly all the compounds of Am and Fr from which the hull is built are copies of like elements' compounds, so a missing competing phase is likelier than usual.", "A partly filled 5f shell has several states in r²SCAN, and a calculation can end in one that is up to 0.1 eV per atom above the lowest, with another gap and another ranking of the magnetic orders. An order of the 5f electrons can distort a crystal far more here than it really does: in our tests it strained a cubic one by 3.5%. In our tests against measurement, r²SCAN bound trivalent americium too weakly, by about 0.8 eV for each Am atom, and tetravalent by 0.4. So it can make americium divalent where it really isn't.", "The ground state's moments on americium are the spins alone, without the orbital moments that spin–orbit coupling brings. In trivalent americium, the usual kind, the orbital moment cancels the spin, so americium may really have no moment.", "r²SCAN puts the filled 5f levels of americium too high and the empty ones too low, so the real gap may be much wider than r²SCAN's, as it was by 1.5 to 2 eV in our tests of three dioxides.", "The ground state's two gaps alone don't show whether spin–orbit coupling has inverted the bands.", "With spin–orbit coupling a gap in r²SCAN is usually too narrow, unless the bands are inverted, so it needn't be nearer the real one than the gap without.", "r²SCAN can choose the wrong magnetic order, or give one to a crystal that really has none."], "caution": "Some of these results are doubtful; see the notes after them.", "values": {"refractive_index_at_long_wavelengths": 1.56, "electronic_permittivity": 2.45, "refractive_index_at_589_nm": 1.58, "refractive_index_at_589_nm_by_polarisation": {"at 25° from b": 1.57, "at 53° from a": 1.58, "at 20° from c": 1.58}, "birefringence_at_long_wavelengths": 0.015, "birefringence_at_589_nm": 0.014, "abbe_number": 59, "onset_of_direct_absorption_at_1_per_μm_eV": 3.49, "onset_above_band_gap_eV": 0.08, "onset_of_direct_absorption_at_10_per_μm_eV": 5.86, "direct_absorption_at_589_nm_per_μm": 0, "efficiency_of_an_ideal_solar_cell_0.5_μm_thick_by_direct_absorption_percent": 0.8}, "structure": {"cell": {"a": 5.227, "b": 5.317, "c": 9.126, "alpha": 90.33, "beta": 90.28, "gamma": 117.83}, "sites": [["Fr", "1a", 0, 0, 0], ["Am", "1b", 0, 0, 0.5], ["S", "2i", 0.3483, 0.6601, 0.2847], ["O", "2i", 0.123, 0.3847, 0.3432], ["O", "2i", 0.3029, 0.8943, 0.349], ["O", "2i", 0.3337, 0.6606, 0.1259], ["O", "2i", 0.3626, 0.299, 0.6652]], "relaxed_in": "r²SCAN", "starting_structure": "a guess, made by putting other elements into another crystal's structure, with its cell estimated from like compounds, by learned potentials and a fit to DFT's volumes"}, "ground_state": {"method": "r²SCAN", "program": "dft", "energy_above_hull_meV_per_atom": 0, "magnetic_order": "ferromagnetic", "kind_of_order_is_decided_in_this_method": false}, "notes_on_the_results": {"notes": ["Every transition is moved up by 2.68 eV, which makes the least direct gap 3.41 eV, as in HSE06. That is also its band gap.", "The transition across r²SCAN's least direct gap, at the zone-boundary point k = (0.5, 0, −0.5), is forbidden or nearly so: its Kane energy 2|p|²/m is under 0.01 eV. No transition at that point up to 3.0 eV higher has a mean Kane energy of 1 eV.", "Some polarisation reaches 1 per μm at 3.45 eV, but from 4.50 to 5.29 eV none does, and only at 5.34 eV do they all. The first polarisation lies at 25° from a and the last at 20° from b, 20° apart. In between, the strongest absorption falls back to 0.00 per μm, at 4.65 eV.", "Up to 10 eV, the mean ε₂, smoothed by 0.1 eV, has peaks of 0.45 at 5.9 eV and 1.0 at 8.3 eV.", "The shift exceeds the gap that it corrects, so the strength of the absorption near the edge is uncertain. Where that absorption is strong, the index is uncertain too, even at long wavelengths. In a magnet one shift for all transitions is crude, and those within an ion's own shell, which colour many such crystals, are missing. With Am, spin–orbit coupling could lower the edge by anything from almost nothing to about 1.2 eV, and no value from this spectrum is corrected for that. If p, d or f levels of Am form a band edge, spin–orbit coupling mixes them, which can brighten a weak or forbidden transition, though not one that parity forbids, and can shrink the spread between polarisations. r²SCAN misplaces the f levels of Am, so the transitions from or to them are unreliable.", "A weaker band lies below the main absorption, and the onset at 1 per μm may be either's.", "The remaining notes are on the crystal's structure and ground state.", "The crystal's relaxation began in space group P-3 with 12 atoms in the primitive cell, and didn't keep that symmetry.", "The magnetic order is undecided, since the lowest states are too close to rank with confidence."]}, "run_times": {"this_property": ["HSE06 single point with band energies, 2 runs (12 atoms, 32 k-points, bands at 5 k-points, spin-polarised): 4.1 to 12 min each on 16 vCPUs.", "PBEsol+U single point, 2 runs (12 atoms, 12 k-points, spin-polarised): 16 to 22 s each on 4 vCPUs (Intel Xeon).", "PBEsol+U search for the lowest filling of the orbitals (12 atoms, 12 k-points, spin-polarised, light settings): 33 s on 4 vCPUs (Intel Xeon).", "r²SCAN single point with independent-particle optics, 2 runs (12 atoms, 168 k-points, spin-polarised): 1.8 min (1 k-point for the optics, 29 empty bands) and 10 min (57 empty bands, k·p interpolation between the k-points) on 16 vCPUs (Intel Xeon).", "Together these used 7.6 vCPU-hours."]}}